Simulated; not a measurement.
{"formula": "Na4ZnPd3O8", "space_group": "C2/m", "property": "relaxed structure and formation energy", "method": {"name": "r²SCAN", "program": "dft", "known_error": "On oxides and halides in our tests, it missed measured formation enthalpies by 0.07 eV per atom and volumes by 1% on average. Its competing phases and elements may have used any of our builds. Put on one zero, their energies agreed within 0.13 meV per atom in nine of ten, but about one magnetic run in fifty ended in another state."}, "notes": ["A learned potential took the relaxation's first steps, and DFT finished it. No distortion of lower symmetry was looked for, except any that an order of spins or orbitals brings, so the crystal may be unstable against one.", "The hull is built from a list of measured and predicted phases of these elements, in the same method. Most of those were relaxed by a learned potential and then loosely by DFT, which in a few left the potential's cell as it was.", "In our tests the cohesive energies of 22 transition metals missed by 0.4 eV per atom on average, and a compound carries its elements' errors in proportion.", "A label such as Na1 counts that element's sites, in the structure's order.", "The formation energy is relative to bcc Na, hcp Zn, fcc Pd (ferromagnetic in r²SCAN, unlike the real metal; the moments lower that metal by about 10 meV per Pd atom) and O₂ molecules.", "Our list of phases has no other structure of this formula, so none was compared.", "The gap of an oxide of Zn, Cd, In or tetravalent Sn in r²SCAN is often half the real one."], "caution": "Some of these results are doubtful; see the notes after them.", "structure": {"cell": {"a": 11.499, "b": 6.04, "c": 6.139, "beta": 121.18}, "sites": [["Na", "2a", 0, 0, 0], ["Na", "2b", 0, 0.5, 0], ["Na", "4f", 0.25, 0.25, 0.5], ["Zn", "2c", 0, 0, 0.5], ["Pd", "2d", 0, 0.5, 0.5], ["Pd", "4e", 0.25, 0.25, 0], ["O", "4i", 0.2224, 0, 0.1871], ["O", "4i", 0.2535, 0, 0.7826], ["O", "8j", 0.0433, 0.2546, 0.7537]], "relaxed_in": "r²SCAN", "before_relaxation": {"source": "a calculated one from the Alexandria database", "space_group": "C2/m", "cell": {"a": 11.719, "b": 6.142, "c": 6.217, "beta": 120.68}, "sites": [["Na", "2a", 0, 0, 0], ["Na", "2b", 0, 0.5, 0], ["Na", "4f", 0.25, 0.25, 0.5], ["Zn", "2c", 0, 0, 0.5], ["Pd", "2d", 0, 0.5, 0.5], ["Pd", "4e", 0.25, 0.25, 0], ["O", "4i", 0.2212, 0, 0.1863], ["O", "4i", 0.2556, 0, 0.7846], ["O", "8j", 0.0449, 0.2554, 0.7526]]}}, "values": {"formation_energy_eV_per_atom": -1.182, "energy_above_hull_meV_per_atom": 46, "cohesive_energy_eV_per_atom": 3.73, "band_gap_eV": 0.52, "density_g_per_cm3": 5.5, "volume_Å3_per_atom": 11.4, "magnetic_order": "none", "dimensions_of_bonding": 3, "is_polar": false, "nearest_neighbours_Å": {"Pd–O": 2.02, "Zn–O": 2.06, "Na–O": 2.19}, "neighbours": {"Na1": "6 O (2 at 2.19 and 4 at 2.38 Å) [NaO₆ octahedron, angles 76 to 104°]", "Na2": "6 O (4 at 2.35 and 2 at 2.43 Å) [NaO₆ octahedron, angles 77 to 103°]", "Na3": "6 O (2 at 2.28, 2 at 2.33 and 2 at 2.89 Å) [NaO₆ octahedron, uneven bonds, angles 82 to 98°; 2 more O at 3.45 Å]", "Zn": "6 O (4 at 2.06 and 2 at 2.50 Å)", "Pd1": "6 O (4 at 2.02 and 2 at 2.74 Å) [PdO₄ square, angles 85 to 95°]", "Pd2": "6 O (2 at 2.02, 2 at 2.03 and 2 at 2.05 Å) [PdO₆ octahedron, angles 83 to 97°]", "O1": "3 Pd (2 at 2.02 and 1 at 2.74 Å) and 3 Na (1 at 2.19 and 2 at 2.33 Å)", "O2": "2 Pd at 2.03 Å (96° apart), 3 Na (2 at 2.28 and 1 at 2.43 Å) and 1 Zn at 2.50 Å", "O3": "2 Pd at 2.02 and 2.05 Å, 1 Zn at 2.06 Å and 3 Na (1 at 2.35, 1 at 2.38 and 1 at 2.89 Å)"}, "shortest_distances_of_other_pairs_Å": {"Na–Na": 3.02, "Zn–Pd": 3.02, "Pd–Pd": 3.02, "Na–Zn": 3.07, "Na–Pd": 3.07}, "lowest_mixture_of_other_formulas": [{"formula": "Na2PdO3", "space_group": "Fddd", "share_of_atoms": 0.675, "formation_energy_eV_per_atom": -1.252, "structure_is_by_analogy": true}, {"formula": "NaPd3O4", "space_group": "Pm-3n", "share_of_atoms": 0.2, "formation_energy_eV_per_atom": -0.891, "structure_is_from": "the Materials Project"}, {"formula": "ZnO", "space_group": "P6_3mc", "share_of_atoms": 0.125, "formation_energy_eV_per_atom": -1.636, "structure_is_from": "the Materials Project"}], "energy_above_that_mixture_meV_per_atom": 46}, "notes_on_the_results": {"notes": ["Through their 6 O, Na1 and Na3 each share edges with 6 Na, 2 Zn and 4 Pd, and corners with 6 Pd. Through its 6 O, Na2 shares edges with 6 Na and 6 Pd, and corners with 6 Zn. Through its 6 O, Zn shares edges with 6 Na and 6 Pd, and corners with 6 Na. Through its 6 O, each Pd shares edges with 6 Na, 2 Zn and 4 Pd, and corners with 6 Na.", "No moments survive from a start with parallel spins.", "Whether the band gap is direct is left open, since the calculated cell is nearly 2 copies of a smaller one, whose bands it folds together."]}, "run_times": {"relaxation_and_ground_state": ["The learned potential PET-MAD, first guess at the structure, which DFT may not use (16 atoms): 14 s on 4 vCPUs (Intel Xeon).", "r²SCAN single point, 2 runs (16 atoms): 20 s (48 k-points, spin-polarised) and 25 s (200 k-points) on 4 vCPUs (Intel Xeon).", "r²SCAN single point (16 atoms, 6×6×6 k-mesh): 9 s on 16 vCPUs (Intel Xeon).", "r²SCAN relaxation (16 atoms, 120 k-points, 7 steps): 6 s on 16 vCPUs (AMD EPYC).", "r²SCAN single point with band energies, 2 runs (16 atoms, 5×5×5 k-mesh): 10 s (bands at 43 k-points) and 17 s (bands at 221 k-points) on 16 vCPUs (Intel Xeon).", "r²SCAN single point with band energies (16 atoms, 5×5×5 k-mesh, bands at 31 k-points): 25 s on 4 vCPUs (Intel Xeon).", "Together these used 17 vCPU-minutes."]}}